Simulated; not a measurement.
{"formula": "Na2BiInO4", "space_group": "P2/m", "property": "spin–orbit splittings at the band edges", "method": {"name": "r²SCAN with spin–orbit coupling", "program": "dft", "known_error": "In our tests on 11 semiconductors with no atom heavier than tellurium, r²SCAN's split-off energies were typically 5% under the measured ones (in Carrier and Wei, arXiv:cond-mat/0403409), while its gaps are usually too narrow, and its spin splittings have had only one test against measurement (Sakano et al., arXiv:1205.3005)."}, "notes": ["The bands, and so the gap, were made self-consistent with spin–orbit coupling, with no atom moved.", "The crystal has an inversion, which with time reversal keeps every level twofold, so no band's spins are split.", "Coordinates of k are in the reciprocal axes of the conventional cell.", "The remaining notes are on the crystal's structure and ground state.", "The gap of an oxide of Zn, Cd, In or tetravalent Sn in r²SCAN is often half the real one.", "With spin–orbit coupling a gap in r²SCAN is usually too narrow, so it needn't be nearer the real one than the gap without."], "values": {"r²SCAN_gap_without_the_coupling_eV": 2.22, "r²SCAN_gap_with_the_coupling_eV": 1.93, "valence_top_at": "zone-boundary point k = (0, 0.5, 0)", "conduction_bottom_at": "zone-boundary point k = (0, 0, 0.5)", "valence_spin_splitting_meV": 0, "valence_spin_splitting_coefficient_α_eV_Å": 0, "conduction_spin_splitting_meV": 0, "conduction_spin_splitting_coefficient_α_eV_Å": 0}, "structure": {"cell": {"a": 5.903, "b": 3.37, "c": 5.858, "beta": 109.58}, "sites": [["Na", "1a", 0, 0, 0], ["Na", "1e", 0.5, 0.5, 0], ["Bi", "1f", 0, 0.5, 0.5], ["In", "1g", 0.5, 0, 0.5], ["O", "2m", 0.2648, 0, 0.7252], ["O", "2n", 0.2761, 0.5, 0.2834]], "relaxed_in": "r²SCAN", "starting_structure": "a calculated one from the Alexandria database"}, "ground_state": {"method": "r²SCAN", "program": "dft", "energy_above_hull_meV_per_atom": 81, "magnetic_order": "none"}, "notes_on_the_results": {"notes": ["Without the coupling, neither edge is a threefold level that lies clear of the other bands, so no split-off energy is given."]}, "run_times": {"this_property": ["r²SCAN+SOC single point with band energies (8 atoms, 80 k-points, with a search for the band edges over many further k-points): 11 s on 16 vCPUs (Intel Xeon)."]}}